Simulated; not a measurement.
{"formula": "YAl3N4", "space_group": "Cm", "property": "point defect", "of": {"defect": "Mg on Y's site"}, "method": {"name": "r²SCAN supercell at one k-point, searched from several starting structures in PBEsol, corrected for its size, and set against HSE06's band edges, with the energies of the states that are stable or nearly so from a larger supercell of 144 atoms", "program": "VASP 6.6.1, with our DFT code for the band edges and the permittivity, and pydefect 0.10.1 for the correction", "known_error": "Twenty-four acceptors' levels were 0.26 eV from measured ones on average, and mostly too deep; formation energies were 0.5 eV off for Schottky and Frenkel pairs, nearly all in halides, and a like calculation of neutral oxygen vacancies was 0.8 eV off; those tests had no larger supercell, with which 21 acceptors' error fell from 0.22 to 0.16 eV."}, "notes": ["Charges from +1 to −1 were calculated, in a supercell of 72 atoms whose images lie 9.8 Å apart. There, at one mean-value k-point, away from Γ, VASP relaxed 14 defect structures with PBEsol, and then, with r²SCAN, the best at each charge that the defect held. A relaxation stops, often at its first step in the second functional, once it is predicted to gain under 4 meV more in the first or 8 meV in the second, and that gain is counted. One that runs out of steps may have up to 50 meV left. The size correction (after Kumagai and Oba) uses a static permittivity of 9.6 to 11.5 by axis.", "The remaining notes are on the crystal's structure and ground state.", "The gap in r²SCAN is typically 20 to 30% too narrow, by our tests."], "caution": "Some of these results are doubtful; see the notes after them.", "values": {"host_band_gap_eV": 3.71, "stable_charges": [1, 0, -1], "transition_levels": [{"charges": "+1/0", "above_valence_band_eV": 0.6, "below_conduction_band_eV": 3.11}, {"charges": "0/-1", "above_valence_band_eV": 1.2, "below_conduction_band_eV": 2.51}], "formation_energy_with_fermi_level_at_valence_band_top_eV": {"+1": -1.07, "0": -0.48, "-1": 0.72}, "formation_energy_with_fermi_level_in_mid_gap_eV": -1.13, "growth_for_these_energies": {"favours_the_defect": "most", "chemical_potentials_from_elements_at_0_K_eV": {"Mg": -0.85, "Y": -2.89}, "in_equilibrium_with": ["the phases into which the crystal would decompose, in its place", "N₂ gas at 1000 K and 1 bar", "solid AlN from the Materials Project", "solid Mg₃N₂ from the Materials Project"]}, "unpaired_electrons": {"+1": 0, "0": 1, "-1": 0}, "capture_of_a_carrier": {"charge_before": 0, "captures": "electron", "zero_phonon_line_eV": 2.51, "relaxation_energy_eV": 0.67, "mean_phonon_energy_meV": 67, "huang_rhys_factor": 9.9, "classical_barrier_to_nonradiative_capture_eV": 1.27, "emission_peak_if_radiative_eV": 1.84, "emission_width_at_300_K_eV": 0.54}}, "structure": {"cell": {"a": 11.845, "b": 3.27, "c": 5.734, "beta": 118.32}, "sites": [["Y", "2a", 0, 0, 0], ["Al", "2a", 0.236, 0, 0.8851], ["Al", "2a", 0.4981, 0, 0.4855], ["Al", "2a", 0.7509, 0, 0.4139], ["N", "2a", 0.0531, 0, 0.6809], ["N", "2a", 0.3038, 0, 0.2897], ["N", "2a", 0.5733, 0, 0.2668], ["N", "2a", 0.7878, 0, 0.784]], "relaxed_in": "r²SCAN", "starting_structure": "an ordered model of a disordered alloy, made by putting other elements into a structure from the Materials Project or the Crystallography Open Database and relaxing it with the learned potential PET-OMat"}, "ground_state": {"method": "r²SCAN", "program": "our DFT code", "energy_above_hull_meV_per_atom": 276, "magnetic_order": "none"}, "notes_on_the_results": {"notes": ["Its formation energy is below zero at every Fermi level, so either the crystal takes up this defect in bulk, or a competing phase that would limit it isn't listed.", "Aligned by the mean electrostatic potential, HSE06's valence-band top lies 0.68 eV below r²SCAN's, and its conduction-band bottom 0.03 eV above r²SCAN's, whose gap is 3.00 eV with the supercell's settings. Unless it is said below, a deep level stays put while those edges move, so its depth changes by that edge's shift.", "With r²SCAN, VASP also relaxed the states that are stable or nearly so in a larger supercell, of 144 atoms whose images lie 12.4 Å apart, and corrected them likewise. That changed their energies by −0.24 eV at +1, −0.10 eV at 0, −0.09 eV at 0 with the hole trapped and −0.06 eV at −1. The results include those changes, while the structures, the relaxation that follows a capture and any other state's energy are the first cell's. Counting from the valence-band top, the first cell alone gave (+1/0) at 0.45 eV; (0/−1) at 1.16 eV. A still larger cell might move (+1/0) by up to as much again, either way.", "At a charge of −1, it has 4 N at 2.01 to 2.08 Å, where Y had 4 N at 2.12 to 2.21 Å. At a charge of 0, with one unpaired electron and 67% of the atoms' spin on two N, it has 4 N at 2.02 Å, where Y had 4 N at 2.12 to 2.21 Å. At a charge of +1, it has 4 N at 1.95 to 2.00 Å, where Y had 4 N at 2.12 to 2.21 Å, and lies 0.4 Å off the site, and 2 N atoms have moved 0.8 Å towards the defect's site.", "These energies put the crystal 276 meV per atom above its competing phases of other formulas, so it is taken as level with them, which narrows the chemical potentials' range or fixes them.", "At a charge of 0 the defect can capture an electron from the conduction-band bottom, which frees 2.51 eV. The atoms then move, by 1.8 amu^½ Å in mass-weighted distance, and give 0.67 eV to phonons, so the emission peaks at 1.84 eV. Of that relaxation, 0.20 eV is the correction for the cell's size, mostly for the ions' polarisation beyond it. The motion and its forces are only those within the cell. By the forces that set off that motion, the phonons' mean energy is 67 meV, and so the Huang–Rhys factor is 9.9. That makes the band 0.50 eV wide at half its height in the cold, and 0.54 eV at 300 K. The two states' parabolas cross 1.3 eV up, which is the classical barrier to capture without light. Any error in HSE06's gap passes into these energies. Stiff modes rule the phonons' mean energy, so the Huang–Rhys factor is a lower bound. In our tests in GaN, this method's emission peaks were 0.15 to 0.9 eV too low.", "N₂ is taken as no richer than at 1000 K and 1 bar, and all else is at 0 K. No growth is in equilibrium with so unstable a crystal. Its own atoms' chemical potentials are on average 0.28 eV higher than those that are used, and one element's may be several times that, which would shift the formation energies, but not the levels.", "The level (+1/0) lies inside r²SCAN's own valence band, and would leave the gap if it moved with that edge to HSE06's. This Mg has no valence electron left to give once the defect's charge is −1, so at +1 the further holes are on the host's atoms, some of which may have formed a new bond. Only the nearest neighbours are listed, so longer bonds may be left out. HSE06 often makes so wide a gap too narrow, by a few tenths of an eV or, in the widest, by over 2 eV, so levels may lie further from one edge or both than is given, and one just inside the true gap may be missed. The edges' error also passes into the formation energies of charged states, and of those with a shallow or localised carrier."]}, "run_times": {"this_property": ["Our DFT code, r²SCAN single point (8 atoms, 96 k-points): 4 s on 4 vCPUs (AMD EPYC).", "Our DFT code, HSE06 single point with band energies (8 atoms, 108 k-points, bands at 3 k-points): 39 s on 16 vCPUs (AMD EPYC).", "Our DFT code, r²SCAN single point with band energies (8 atoms, 225 k-points, bands at 4 k-points): 8 s on 4 vCPUs (AMD EPYC).", "Our DFT code, r²SCAN DFPT Γ-point phonons, permittivity and Born charges with their ground state (8 atoms, 96 k-points, further k-points of its own for the field's response): 10 s on 16 vCPUs (AMD EPYC).", "pydefect, finite-size charge corrections, 24 runs: 2 to 3 s each on 4 vCPUs, summing to 54 s.", "Its runs, timed or not, include those on the perfect crystal, and any on an element, but not those behind its hull of competing phases."]}}